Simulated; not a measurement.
{"formula": "MgS", "space_group": "R3m", "property": "surface energy and band edges", "of": {"face": "(1 1 -2 3)", "terminations": ["S, with Mg at 0.10 Å beneath it as cut", "Mg, with S at 0.10 Å beneath it as cut"], "pattern": "2 of 2 that end so"}, "method": {"name": "r²SCAN on a slab", "program": "dft"}, "notes": ["The cut breaks 9.7 Mg–S (2.45 to 2.46 Å) bonds per nm², for the two new faces together.", "The slab's two sides differ, so its energy and stress are their means, and any pair of numbers is in the order of the terminations.", "The slab is bare and stoichiometric. A learned potential (PET-OMat) chose its cut.", "The remaining notes are on the crystal's structure and ground state.", "The gap in r²SCAN is typically 20 to 30% too narrow, by our tests."], "caution": "Some of these results are doubtful; see the notes after them.", "structure": {"cell": {"a": 4.022, "c": 48.572}, "sites": [["Mg", "3a", 0, 0, 0], ["Mg", "3a", 0, 0, 0.1332], ["Mg", "3a", 0, 0, 0.2663], ["Mg", "3a", 0, 0, 0.3999], ["Mg", "3a", 0, 0, 0.5331], ["S", "3a", 0, 0, 0.0505], ["S", "3a", 0, 0, 0.1837], ["S", "3a", 0, 0, 0.317], ["S", "3a", 0, 0, 0.4505], ["S", "3a", 0, 0, 0.5836]], "relaxed_in": "r²SCAN", "starting_structure": "a calculated one from the Alexandria database", "slab": {"atoms": 90, "thickness_A": 18.0, "surface_cell": {"a": 6.97, "b": 16.36, "gamma": 94.1}}}, "values": {"mean_surface_energy_J_per_m2": null, "ionisation_energy_eV": null, "electron_affinity_eV": null}, "ground_state": {"method": "r²SCAN", "program": "dft", "energy_above_hull_meV_per_atom": 24, "magnetic_order": "none"}, "notes_on_the_results": {"notes": ["As cut, the slab has an electric field inside, from a polar cut or from charge that passes between its sides, and it wasn't relaxed. Another termination of this face needn't have one. Such a field tilts a slab's levels, and makes its energy depend on its thickness. So its figures are unreliable, and none is given as a value.", "The remaining notes are on the crystal's structure and ground state.", "The crystal lies 24 meV per atom above another structure of this formula, a measured one (COD 9008672) in space group Fm-3m."], "on_the_method": {"known_error": "None applies, since it gives no value."}}, "run_times": {"this_property": ["The learned potential PET-OMat, first guess at the structure, which DFT may not use (10 atoms): 7 s on 4 vCPUs (AMD EPYC).", "The learned potential PET-OMat, screening and relaxations of candidate slabs, 5 runs (at most 128 atoms): from 62 s (1 face) to 5.1 min (14 faces) on 16 vCPUs (AMD EPYC), summing to 11 min.", "r²SCAN relaxation in a fixed cell, 6 runs (cell with vacuum): from 12 s (60 atoms, 3 k-points, 4 steps) to 74 s (100 atoms, 2 k-points, 5 steps) on 16 vCPUs, summing to 3.5 min.", "r²SCAN single point, 24 runs: from 8 s (60 atoms, 2 k-points, cell with vacuum) to 6.0 min (100 atoms, 28 k-points, cell with vacuum) on 16 vCPUs, summing to 33 min.", "r²SCAN single point, 6 runs: from 14 s (10 atoms, 72 k-points) to 45 s (60 atoms, 2 k-points, cell with vacuum) on 4 vCPUs (Intel Xeon), summing to 2.8 min.", "r²SCAN single point with band energies, 3 runs (6 k-points, bands at 17 k-points, cell with vacuum): from 1.8 min to 5.3 min (both of those: 100 atoms) on 16 vCPUs, summing to 11 min.", "r²SCAN single point with band energies, 2 runs (10 atoms, bands at 1 k-point): 8 s (25 k-points) and 9 s (49 k-points) on 4 vCPUs (Intel Xeon).", "HSE06 single point with band energies (10 atoms, 25 k-points, bands at 1 k-point): 9 s on 16 vCPUs (Intel Xeon).", "HSE06 single point, 3 runs (60 atoms, 2 k-points, cell with vacuum): 50 s to 1.9 min each on 16 vCPUs, summing to 4.1 min.", "Together these used 17 vCPU-hours.", "These runs were for 8 cuts of its faces together."]}}